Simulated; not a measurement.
{"material": "GaN with Lu on 16.7% of the cation sites, stress-free", "wanted": "its permittivity, stiffness and piezoelectric constants", "series": ["GaN with 8 X on cation sites, in a cell of 48 formula units, stress-free: the element X changes", "Wurtzites with 8 Lu on cation sites, in a cell of 48 formula units, stress-free: the host changes", "GaN with n Lu on cation sites, in a cell of 48 formula units, stress-free: the number n changes"], "method": "Plane-wave PAW DFT in our DFT code, at 0 K, in a neutral periodic cell of 48 formula units, Ga40Lu8N48, with a smooth cutoff centred at 570 eV (510 in HSE06). Structures were searched with the learned potential PET-MAD, and relaxed on the forces of r²SCAN+rVV10. The cations are in one fixed quasi-random arrangement. The cell's a and c are relaxed, and it keeps its hexagonal shape. Values in r²SCAN, PBEsol, LDA and HSE06 are each relaxed again in that functional, on its own lattice. Gaps are between the last filled and the first empty level on four k-points that include Γ, after a search for lower electronic states. Optical permittivities and Born charges are by perturbation theory, on k-points that our DFT code refines. The ions' harmonic response, the stiffness and the Berry phases are by finite differences on a shifted 2×2×2 k-mesh, and in HSE06 on those four points.", "definitions": "Permittivities are relative and at fixed strain, stiffnesses are at fixed field, and piezoelectric constants are the proper ones. All are those of one domain, with no part from moving walls, hopping defects or a change of phase. Axis 3 is c, from a cation to the anion that it bonds along c, and the tensors are averaged about it. d33f = e33/C33 and e31f = e31 − e33·C13/C33 are a clamped film's, kt² = e33²/(e33² + ε₀·ε33·C33), and the sound speed is the longitudinal one at open circuit. The effective polar frequency is that at which one vibration with all the Born charges' strength would give the ions' part of the permittivity. The shifts are means along axis 3, for a field or a strain along it, and linearity is tested only there. Coordinations are Hoppe's effective ones.", "known_errors": ["Mean errors of r²SCAN+rVV10 against measurements at room temperature, with marks that were set beforehand: undoped wurtzites' stiffness, 5% on 15 values (mark 10%); undoped wurtzites' piezoelectric constants, 17% on 6 values (mark 20%); undoped wurtzites' static permittivity, 8% on 5 values (mark 15%); d33 in wurtzite alloys other than AlScN, 57% on 4 values (mark 30%), which misses; their gain in d33, 37% on 6 changes with doping (mark 50%); wurtzites' optical permittivity, 12% on 11 values (mark 10%) and 37% on 5 changes with doping (mark 50%), which misses.", "For GaN alone, the sizes were off by these amounts: static permittivity +0 to +1% (2 values); stiffness −2 to +5% (5 values); optical permittivity +1% (1 value).", "Most alloys' measured values are films' or resonators', and laboratories differ by up to about half, so that error may not all be the method's. Strained films, GaN's piezoelectric constants and hosts other than AlN, GaN and ZnO weren't checked against measurements.", "Against denser k-meshes, in three alloys, the semilocal permittivities, stiffnesses and e33 moved by 0.2% at most, and the shears' e by under 2%.", "In 8 polar cells VASP, along our DFT code's patterns of shifts, differed on average by 12.6% in the ions' part of ε33, 1.2% in e33 and 0.3% in C33.", "In 12 nitride alloys, the standard deviation between two or three quasi-random arrangements was 0 to 8% in e33, 1 to 12% in d33f and 0 to 5% in ε33."], "phases": {"wurtzite": {"static_permittivity_33": {"r²SCAN+rVV10": 11.68, "r²SCAN": 11.76, "PBEsol": 12.34, "LDA": 11.88, "HSE06": 11.47}, "static_permittivity_11": {"r²SCAN+rVV10": 10.06, "r²SCAN": 10.13, "PBEsol": 10.64, "LDA": 10.27, "HSE06": 9.78}, "optical_permittivity_33": {"r²SCAN+rVV10": 5.78, "r²SCAN": 5.77, "PBEsol": 6.31, "LDA": 6.14, "HSE06": 5.42}, "optical_permittivity_11": {"r²SCAN+rVV10": 5.64, "r²SCAN": 5.63, "PBEsol": 6.13, "LDA": 5.99, "HSE06": 5.29}, "e33_C_per_m2": {"r²SCAN+rVV10": 1.26, "r²SCAN": 1.19, "PBEsol": 1.21, "LDA": 1.28, "HSE06": 1.25}, "e31_C_per_m2": {"r²SCAN+rVV10": -0.52, "r²SCAN": -0.48, "PBEsol": -0.5, "LDA": -0.53, "HSE06": -0.5}, "e15_C_per_m2": {"r²SCAN+rVV10": -0.3, "r²SCAN": -0.28, "PBEsol": -0.29, "LDA": -0.31, "HSE06": -0.29}, "d33_pm_per_V": {"r²SCAN+rVV10": 6.5, "r²SCAN": 6.1, "PBEsol": 6.6, "LDA": 6.7, "HSE06": 6.4}, "d31_pm_per_V": {"r²SCAN+rVV10": -2.9, "r²SCAN": -2.7, "PBEsol": -3.0, "LDA": -3.0, "HSE06": -2.8}, "d15_pm_per_V": {"r²SCAN+rVV10": -3.7, "r²SCAN": -3.4, "PBEsol": -3.8, "LDA": -3.9, "HSE06": -3.4}, "d33f_pm_per_V": {"r²SCAN+rVV10": 4.26, "r²SCAN": 4.03, "PBEsol": 4.33, "LDA": 4.28, "HSE06": 4.24}, "e31f_C_per_m2": {"r²SCAN+rVV10": -1.01, "r²SCAN": -0.94, "PBEsol": -0.97, "LDA": -1.04, "HSE06": -0.98}, "thickness_coupling_kt2_percent": {"r²SCAN+rVV10": 4.9, "r²SCAN": 4.4, "PBEsol": 4.6, "LDA": 4.9, "HSE06": 4.9}, "C33_GPa": {"r²SCAN+rVV10": 296, "r²SCAN": 294, "PBEsol": 280, "LDA": 298, "HSE06": 294}, "C11_GPa": {"r²SCAN+rVV10": 303, "r²SCAN": 300, "PBEsol": 287, "LDA": 305, "HSE06": 304}, "C12_GPa": {"r²SCAN+rVV10": 136, "r²SCAN": 132, "PBEsol": 128, "LDA": 139, "HSE06": 132}, "C13_GPa": {"r²SCAN+rVV10": 116, "r²SCAN": 112, "PBEsol": 110, "LDA": 119, "HSE06": 113}, "C44_GPa": {"r²SCAN+rVV10": 81, "r²SCAN": 81, "PBEsol": 76, "LDA": 80, "HSE06": 84}, "sound_speed_along_c_km_per_s": {"r²SCAN+rVV10": 6.69, "r²SCAN": 6.67, "PBEsol": 6.5, "LDA": 6.63, "HSE06": 6.69}, "gap_eV": {"r²SCAN+rVV10": 2.42, "r²SCAN": 2.42, "PBEsol": 1.98, "LDA": 2.21, "HSE06": 3.19}, "lattice_constants_A": {"r²SCAN+rVV10": [3.265, 5.229], "r²SCAN": [3.272, 5.243], "PBEsol": [3.269, 5.238], "LDA": [3.238, 5.19], "HSE06": [3.277, 5.238]}, "what_explains_them_in_r²SCAN+rVV10": {"c_over_a": 1.601, "mean_u": 0.3812, "least_and_most_buckling_of_a_column_A": [0.39, 0.69], "volume_per_cation_site_A3": 24.14, "density_g_per_cm3": 6.966, "by_element": {"Ga": {"coordination": 4.0, "bond_A": 1.956, "bader_charge_e": 1.65, "born_charge_11_33_e": [2.67, 2.78], "shift_against_N_pm_per_MV_per_cm": 0.25, "shift_against_N_pm_per_percent_of_strain": 0.78}, "Lu": {"coordination": 4.0, "bond_A": 2.156, "bader_charge_e": 1.96, "born_charge_11_33_e": [2.84, 3.19], "shift_against_N_pm_per_MV_per_cm": 0.38, "shift_against_N_pm_per_percent_of_strain": 2.59}, "N": {"coordination": 3.8, "bond_A": 1.975, "bader_charge_e": -1.7, "born_charge_11_33_e": [-2.7, -2.85]}}, "largest_shear_stress_that_the_held_shape_leaves_GPa": 0.2, "effective_polar_frequency_11_33_per_cm": [533, 486], "ions'_part_of_the_permittivity_33": {"linear": 5.89, "between fields of ±1 MV/cm": 5.9}, "with_the_ions_clamped": {"e33_C_per_m2": -0.85, "C33_GPa": 401}, "ions'_part_of_e33_C_per_m2": {"linear": 2.11, "between strains of ±0.5%": 2.11}}}}, "changes": {"from": "GaN, stress-free", "the wurtzite phase's static permittivity along c": {"r²SCAN+rVV10": 1.14, "r²SCAN": 1.13, "PBEsol": 1.15, "LDA": 1.18, "HSE06": 1.19, "methods_agree_on_the_sign": "yes"}, "the wurtzite phase's e33, in C/m²": {"r²SCAN+rVV10": 0.47, "r²SCAN": 0.46, "PBEsol": 0.46, "LDA": 0.47, "HSE06": 0.48, "methods_agree_on_the_sign": "yes"}, "the wurtzite phase's d33 with its plane clamped, in pm/V": {"r²SCAN+rVV10": 2.3, "r²SCAN": 2.21, "PBEsol": 2.37, "LDA": 2.3, "HSE06": 2.32, "methods_agree_on_the_sign": "yes"}, "the wurtzite phase's thickness coupling kt², in %": {"r²SCAN+rVV10": 3.3, "r²SCAN": 3.0, "PBEsol": 3.1, "LDA": 3.2, "HSE06": 3.3, "methods_agree_on_the_sign": "yes"}, "the wurtzite phase's C33, in GPa": {"r²SCAN+rVV10": -108, "r²SCAN": -105, "PBEsol": -102, "LDA": -111, "HSE06": -107, "methods_agree_on_the_sign": "yes"}}, "r²SCAN+rVV10_structure_of_the_wurtzite_phase": {"cell_A": [[9.796, 0.0, 0.0], [0.0, 11.311, 0.0], [0.0, 0.0, 10.458]], "fractional_positions": {"Ga": "0.0017 0.0008 0.0001; 0.1638 0.2474 0.9989; 0.9986 0.1631 0.2498; 0.1614 0.4093 0.2485; 0.9944 0.0002 0.5005; 0.1588 0.2498 0.5001; 0.9981 0.1668 0.7498; 0.1630 0.4117 0.7522; 0.0063 0.5030 0.9972; 0.1583 0.7549 0.0020; 0.0023 0.6726 0.2507; 0.1587 0.9228 0.2483; 0.9954 0.4994 0.5053; 0.1575 0.7550 0.5002; 0.9973 0.6675 0.7490; 0.1593 0.9208 0.7528; 0.3288 0.9995 0.0021; 0.4992 0.2508 0.0040; 0.3299 0.1720 0.2467; 0.5055 0.4043 0.2515; 0.5050 0.2448 0.4967; 0.3302 0.1611 0.7526; 0.3303 0.4912 0.0120; 0.4992 0.7521 0.9989; 0.5032 0.9247 0.2524; 0.5069 0.7530 0.5054; 0.4994 0.9191 0.7493; 0.8344 0.2509 0.9965; 0.6697 0.1617 0.2538; 0.6737 0.9979 0.5024; 0.8339 0.2496 0.5042; 0.6691 0.1651 0.7462; 0.8390 0.4184 0.7536; 0.6645 0.4995 0.9987; 0.8417 0.7497 0.9978; 0.8383 0.9192 0.2529; 0.6750 0.5001 0.5081; 0.8350 0.7496 0.5045; 0.6744 0.6716 0.7520; 0.8398 0.9151 0.7481", "Lu": "0.3316 0.0026 0.4926; 0.5035 0.4073 0.7481; 0.3282 0.6714 0.2353; 0.3296 0.4956 0.4842; 0.3284 0.6706 0.7554; 0.6679 0.0010 0.9937; 0.8402 0.4137 0.2464; 0.6692 0.6718 0.2484", "N": "0.9980 0.0037 0.1872; 0.1605 0.2466 0.1858; 0.9962 0.1641 0.4392; 0.1416 0.4077 0.4332; 0.9981 0.0043 0.6880; 0.1646 0.2466 0.6899; 0.9989 0.1658 0.9371; 0.1667 0.4127 0.9408; 0.0184 0.5123 0.1819; 0.1497 0.7655 0.1849; 0.9975 0.6639 0.4399; 0.1478 0.9142 0.4333; 0.0025 0.5003 0.6934; 0.1489 0.7609 0.6865; 0.0027 0.6653 0.9354; 0.1650 0.9188 0.9408; 0.3309 0.0041 0.1953; 0.5033 0.2411 0.1907; 0.3302 0.1863 0.4319; 0.5220 0.4080 0.4415; 0.3282 0.9968 0.6989; 0.4981 0.2266 0.6812; 0.3327 0.1666 0.9421; 0.4957 0.4165 0.9531; 0.3344 0.4788 0.2031; 0.5018 0.7707 0.1806; 0.3325 0.6847 0.4476; 0.5171 0.9131 0.4385; 0.3211 0.4926 0.6887; 0.5143 0.7568 0.6913; 0.3285 0.6617 0.9687; 0.4836 0.9114 0.9343; 0.6708 0.9998 0.1997; 0.8332 0.2339 0.1826; 0.6719 0.1629 0.4419; 0.8340 0.4152 0.4530; 0.6716 0.9984 0.6948; 0.8338 0.2519 0.6918; 0.6654 0.1839 0.9313; 0.8372 0.4192 0.9445; 0.6553 0.4934 0.1825; 0.8485 0.7596 0.1834; 0.6695 0.6647 0.4543; 0.8347 0.9138 0.4417; 0.6820 0.5079 0.6947; 0.8368 0.7517 0.6907; 0.6687 0.6684 0.9431; 0.8498 0.9098 0.9331"}}, "run_times": ["one phase's search with PET-MAD, and its r²SCAN+rVV10 relaxations in our DFT code (96 atoms): 163 s on 4 vCPUs (AMD EPYC).", "one phase's search with PET-MAD, and its r²SCAN+rVV10 relaxations in our DFT code (96 atoms): 118 s on 8 vCPUs (AMD EPYC).", "r²SCAN+rVV10 relaxations and responses to fields and strains, for 1 phase, in our DFT code (96 atoms): 130 s on one H200.", "the phases relaxed again in r²SCAN, in our DFT code, with steps from PET-MAD (96 atoms): 85 s on 4 vCPUs (AMD EPYC).", "r²SCAN relaxations and responses to fields and strains, for 1 phase, in our DFT code (96 atoms): 94 s on one H200.", "the phases relaxed again in PBEsol, in our DFT code, with steps from PET-MAD (96 atoms): 46 s on 4 vCPUs (AMD EPYC).", "PBEsol relaxations and responses to fields and strains, for 1 phase, in our DFT code (96 atoms): 78 s on one H200.", "the phases relaxed again in LDA, in our DFT code, with steps from PET-MAD (96 atoms): 51 s on 4 vCPUs (AMD EPYC).", "LDA relaxations and responses to fields and strains, for 1 phase, in our DFT code (96 atoms): 61 s on one H200.", "HSE06 relaxations and responses to fields and strains, for 1 phase, in our DFT code (96 atoms): 240 s on one H200."]}